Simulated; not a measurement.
{"formula": "YbMg2Cu9", "space_group": "P6_3/mmc", "property": "optical response and colour of a metal", "method": {"name": "r²SCAN", "program": "dft", "known_error": "In our tests on 21 metals, its reflectance near 633 nm missed the measured one by 4 percentage points in the median, but by 19 to 28 in copper, TiN and AuAl₂, and in an earlier test by 38 in VN."}, "notes": ["The spectrum is that of independent particles, without local fields or spin–orbit coupling. The free electrons' damping isn't calculated, but taken as 0.1 eV. The transitions between bands are smeared by 0.1 eV, and their lifetimes, which would smooth peaks and dips, are left out.", "A reflectance is a flat surface's at normal incidence, and the colour is that of its mirror reflection in daylight. They and ε are means over polarisations. The film is free-standing and has that mean ε, and the sunlight is AM1.5G. The sphere is far smaller than the wavelength, and a value for a range is a mean over photon energy.", "r²SCAN puts the filled d bands of Cu too high, so any transitions from them begin too low, in a true metal by some tenths of an eV. Correlation, which makes the electrons of a narrow f band heavier, is left out, so the real plasma energies are probably lower. r²SCAN misplaces the f levels of Yb, so the transitions from or to them are unreliable.", "The lowest plasmon is taken as the first energy at which ε₁ rises through zero with an ε₂ under 2, or under 5 if that zero is sharp. The strongest peak of energy loss can lie far higher. Over 8 eV ε₁ often grazes zero, so the plasmon can be many eV wide, and another zero could have counted. Its energy hasn't been tested against measurement.", "The remaining notes are on the crystal's structure and ground state.", "r²SCAN binds trivalent Yb too weakly, by about 0.6 eV for each Yb atom beyond its usual error, and divalent YbCl₂ by 0.4, in our tests against measurement. It also puts Yb's filled 4f levels too high, which narrows the gap of a compound of divalent Yb or closes it."], "values": {"unscreened_plasma_energy_of_free_electrons_eV": 4.69, "least_unscreened_plasma_energy_over_polarisations_eV": 3.77, "polarisation_of_plasmon_and_onset": "along c", "lowest_plasmon_eV": 9.47, "interband_onset_eV": null, "reflectance_percent": {"450 nm": 62, "550 nm": 70, "633 nm": 79, "650 nm": 80}, "permittivity_at_633_nm": {"ε1": -15, "ε2": 8.6}, "interband_ε2": {"0.5 eV": 182, "0.75 eV": 80, "1 eV": 40, "1.25 eV": 23, "1.5 eV": 13, "2 eV": 8.2, "3 eV": 7.2, "5 eV": 4.6}, "plasmonic_quality_−ε1/ε2_at_633_nm": 1.7, "colour_CIELAB": {"L*": 87, "a*": 4, "b*": 8, "C*": 8}, "sunlight_absorbed_by_an_opaque_piece_percent": 21, "daylight_through_a_10_nm_film_percent": 38, "width_of_hyperbolic_range_eV": 0.0, "absorption_of_a_small_sphere_in_water_um2_per_um3": {"400 to 700 nm": 23, "700 to 1350 nm": 1.9}, "mean_interband_ε2_from_800_to_2500_nm": 55}, "structure": {"cell": {"a": 4.965, "c": 15.983}, "sites": [["Yb", "2c", "1/3", "2/3", 0.25], ["Mg", "4f", "1/3", "2/3", 0.0329], ["Cu", "2a", 0, 0, 0], ["Cu", "2b", 0, 0, 0.25], ["Cu", "2d", "1/3", "2/3", 0.75], ["Cu", "12k", 0.1679, 0.3358, 0.6235]], "relaxed_in": "r²SCAN", "starting_structure": "a calculated one from the Materials Project"}, "ground_state": {"method": "r²SCAN", "program": "dft", "energy_above_hull_meV_per_atom": 0, "magnetic_order": "none"}, "notes_on_the_results": {"notes": ["The free electrons' plasma energy is 4.69 eV (3.8 across c and 6.1 along c). The plasmon is given for light polarised along c, where the crystal conducts best. With the transitions between bands, the lowest plasmon lies at 9.47 eV, where that polarisation's ε₁ rises through zero and ε₂, with the free electrons' part, is 1.6.", "For light polarised along c, the ε₂ of the transitions between bands is already over 1 at 0.3 eV, the lowest energy that is looked at, so no onset is given. A clear window, in which it stays under 1 just above the plasmon, is looked for only where the plasmon lies under 5 eV.", "At 633 nm, depending on the polarisation, it reflects 77% across c and 82% along c, a contrast of 5 points.", "The absorption of a small sphere of it in water has no strong, clear peak between 0.5 and 5 eV, but rises to 103 μm² per μm³ by 5 eV. The sphere's plasmon needs ε₁ near −3.5 and a small ε₂.", "The remaining notes are on the crystal's structure and ground state.", "Spin–orbit coupling takes the ground state's density of states at the Fermi level from 0.42 to 0.54 per eV per atom."]}, "run_times": {"this_property": ["r²SCAN single point with independent-particle optics (24 atoms, 243 k-points, 332 bands, k·p interpolation between the k-points): 2.7 min on 16 vCPUs (Intel Xeon)."]}}